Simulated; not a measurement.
{"formula": "AuAlTe2", "space_group": "Ibam", "property": "dielectric response", "method": {"name": "r²SCAN perturbation theory for the field, and r²SCAN+rVV10 finite displacements for the vibrations, at 0 K", "program": "dft", "known_error": "In our tests against measurements, in r²SCAN, electronic permittivities over 5, in transition metals' compounds, were typically 16% too high (12 crystals), and static ones under 20 in those compounds were 13% off (10, mostly measured at room temperature)."}, "notes": ["In our tests on crystals that have gaps under 1.5 eV and no Pb or Bi, the electronic permittivity was up to 40% off.", "The indices and the reflectance, at normal incidence, hold well below the gap and above the vibrations, and the polarisability is by Clausius and Mossotti's relation. A single permittivity is a mean over directions, and the single index and the reflectance follow from the mean electronic permittivity. The principal indices are listed lowest first, and the birefringence is their spread.", "Tensors have x along a and y in the plane of a and b, and a Born tensor is that of the atom at its site's listed position, with a row for each direction of the field.", "The listed frequencies are harmonic, at Γ and transverse, with each degenerate set given once. Stability away from Γ wasn't calculated.", "The values leave out spin–orbit coupling.", "The remaining notes are on the crystal's structure and ground state.", "Without spin–orbit coupling, a narrow gap in r²SCAN+rVV10 of a compound of Sb, Te, Hg or Tl can be too wide as well as too narrow."], "caution": "Some of these results are doubtful; see the notes after them.", "structure": {"cell": {"a": 7.119, "b": 9.928, "c": 6.623}, "sites": [["Au", "4c", 0, 0, 0], ["Al", "4b", 0.5, 0, 0.25], ["Te", "8j", 0.2004, 0.3496, 0]], "relaxed_in": "r²SCAN+rVV10", "starting_structure": "a calculated one from the Open Quantum Materials Database"}, "values": {"static_permittivity": 9.65, "electronic_permittivity": 8.34, "ionic_permittivity": 1.31, "refractive_index": 2.89, "principal_refractive_indices": [2.681, 2.9, 3.07], "birefringence": 0.389, "reflectance_below_the_gap": 0.236, "electronic_polarisability_Å3_per_formula_unit": 19.8, "static_permittivity_tensor": [[11.1, 0, 0], [0, 7.55, 0], [0, 0, 10.3]], "electronic_permittivity_tensor": [[9.43, 0, 0], [0, 7.19, 0], [0, 0, 8.41]], "born_charges_e": [{"site": "Au", "mean": 0.38, "tensor": [[0.74, -0.37, 0], [-0.38, 0.26, 0], [0, 0, 0.14]]}, {"site": "Al", "mean": 2.33, "tensor": [[2.63, 0, 0], [0, 1.35, 0], [0, 0, 3.03]]}, {"site": "Te", "mean": -1.36, "tensor": [[-1.69, 0.67, 0], [0.23, -0.81, 0], [0, 0, -1.58]]}], "infrared_active_frequencies_cm-1": [38, 44, 52, 63, 80, 183, 186, 289, 297, 320], "permittivity_that_each_adds": [0.03, 0.01, 0.0, 0.0, 0.0, 0.05, 0.01, 0.64, 0.47, 0.11], "other_optical_frequencies_cm-1": [29, 71, 80, 106, 119, 137, 144, 152, 252, 277, 356], "highest_polar_longitudinal_frequency_cm-1": 327}, "ground_state": {"method": "r²SCAN+rVV10", "program": "dft", "energy_above_hull_meV_per_atom": 7, "magnetic_order": "none"}, "notes_on_the_results": {"notes": ["Light that passes straight through the layers has indices of 2.900 and 3.070, which differ by 0.170. The least direct gap is only 1.08 eV in r²SCAN+rVV10, whose gaps are usually too narrow, so the electronic permittivity and the figures that grow with it may be too large. In our tests r²SCAN's ε∞ was 7% above measurement in GaAs, but 29% in Cu₂O, whose band edge has d states.", "For a field straight across the layers the static permittivity is 7.55. Of the 1.31 that the ions add to the mean permittivity, 0.64 comes from the vibration at 289 cm⁻¹ (kinetic energy 90% Al and 10% Te), 0.47 from that at 297 cm⁻¹ (85% Al and 15% Te) and 0.11 from that at 320 cm⁻¹ (85% Al and 15% Te). The polar vibrations' mean frequency, weighted by what each adds and taken over inverse squares, is 285 cm⁻¹. That leaves out those under 183 cm⁻¹, which together add only 0.04.", "The lowest optical vibration's kinetic energy is 100% Au, and the highest one's 92% Al.", "The structure's symmetry forbids piezoelectricity.", "The remaining notes are on the crystal's structure and ground state.", "Learned potentials relaxed some other structures of this formula and put them higher, and DFT didn't calculate them, so one may still be lower."]}, "run_times": {"this_property": ["r²SCAN+rVV10 finite-difference Γ-point phonons with their ground state (8 atoms, 5×5×5 k-mesh): 78 s on 4 vCPUs (AMD EPYC 9R45).", "r²SCAN DFPT permittivity and Born charges with their ground state (8 atoms, 5×5×5 k-mesh, 7×7×7 k-mesh for the density and further k-points of its own for the field's response): 47 s on 16 vCPUs (AMD EPYC).", "Together these used 18 vCPU-minutes."]}}